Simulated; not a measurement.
{"formula": "Ca2Ag5Ga3", "space_group": "Cmc2_1", "property": "relaxed structure and formation energy", "method": {"name": "r²SCAN", "program": "dft", "known_error": "On alloys and other crystals with few anions or none in our tests, it missed measured formation enthalpies by 0.05 eV per atom and volumes by 1.5% on average. Its competing phases and elements may have used any of our builds. Put on one zero, their energies agreed within 0.13 meV per atom in nine of ten, but about one magnetic run in fifty ended in another state."}, "notes": ["DFT took every step of the relaxation. No distortion of lower symmetry was looked for, except any that an order of spins or orbitals brings, so the crystal may be unstable against one.", "The hull is built from a list of measured and predicted phases of these elements, in the same method. Most of those were relaxed by a learned potential and then loosely by DFT, which in a few left the potential's cell as it was.", "In our tests the cohesive energies of 22 transition metals missed by 0.4 eV per atom on average, and a compound carries its elements' errors in proportion.", "The states at the Fermi level are averaged over about 0.1 eV.", "A label such as Ca1 counts that element's sites, in the structure's order.", "The formation energy is relative to fcc Ca, fcc Ag and α-Ga.", "Our list of phases has no other structure of this formula, so none was compared."], "caution": "Some of these results are doubtful; see the notes after them.", "values": {"formation_energy_eV_per_atom": -0.244, "energy_above_hull_meV_per_atom": 76, "cohesive_energy_eV_per_atom": 2.95, "band_gap_eV": 0.0, "states_at_fermi_level_per_eV_per_atom": 0.37, "unenhanced_sommerfeld_coefficient_mJ_per_K2_per_mol_of_atoms": 0.87, "density_g_per_cm3": 6.91, "volume_Å3_per_atom": 19.93, "magnetic_order": "none", "dimensions_of_bonding": 3, "is_polar": true, "nearest_neighbours_Å": {"Ag–Ga": 2.57, "Ca–Ag": 3.03}, "neighbours": {"Ca1": "8 Ag at 3.03 to 3.43 Å, 6 Ga at 3.10 to 3.59 Å and 2 Ca at 3.68 Å", "Ca2": "10 Ag at 3.05 to 3.46 Å and 6 Ga at 3.24 to 3.35 Å", "Ag1": "3 Ga (2 at 2.63 and 1 at 2.84 Å), 3 Ag (1 at 2.87 and 2 at 3.19 Å) and 4 Ca (1 at 3.03, 2 at 3.05 and 1 at 3.22 Å)", "Ag2": "4 Ga (1 at 2.73, 2 at 2.83 and 1 at 3.40 Å), 6 Ag at 2.87 to 3.09 Å and 3 Ca (1 at 3.24 and 2 at 3.46 Å)", "Ag3": "4 Ga (1 at 2.57, 1 at 2.61 and 2 at 2.65 Å), 3 Ag (1 at 2.90 and 2 at 3.09 Å) and 3 Ca (2 at 3.10 and 1 at 3.11 Å)", "Ag4": "4 Ga (1 at 2.71, 1 at 2.72 and 2 at 3.14 Å), 5 Ag (1 at 2.85, 2 at 3.00 and 2 at 3.19 Å) and 3 Ca (1 at 3.33 and 2 at 3.43 Å) [distorted cuboctahedron]", "Ag5": "4 Ga (3 at 2.70 and 1 at 2.76 Å), 1 Ag at 2.85 Å and 5 Ca (2 at 3.22, 2 at 3.34 and 1 at 3.36 Å)", "Ga1": "7 Ag at 2.61 to 3.40 Å and 4 Ca (1 at 3.10, 2 at 3.32 and 1 at 3.59 Å)", "Ga2": "7 Ag at 2.57 to 2.83 Å and 3 Ca (1 at 3.34 and 2 at 3.35 Å)", "Ga3": "5 Ag at 2.63 to 2.76 Å and 5 Ca (2 at 3.18, 2 at 3.21 and 1 at 3.24 Å)"}, "shortest_distances_of_other_pairs_Å": {"Ga–Ga": 3.77}, "lowest_mixture_of_other_formulas": [{"formula": "CaGa2", "space_group": "P6_3/mmc", "share_of_atoms": 0.45, "formation_energy_eV_per_atom": -0.601, "structure_is_from": "the Materials Project"}, {"formula": "Ag", "share_of_atoms": 0.325}, {"formula": "Ca2Ag7", "space_group": "Cmcm", "share_of_atoms": 0.225, "formation_energy_eV_per_atom": -0.218, "structure_is_from": "the Materials Project"}], "energy_above_that_mixture_meV_per_atom": 76}, "structure": {"cell": {"a": 4.578, "b": 24.418, "c": 7.129}, "sites": [["Ca", "4a", 0, 0.019, 0], ["Ca", "4a", 0, 0.3251, 0.0545], ["Ag", "4a", 0, 0.1016, 0.6836], ["Ag", "4a", 0, 0.1992, 0.9089], ["Ag", "4a", 0, 0.2213, 0.3085], ["Ag", "4a", 0, 0.3767, 0.487], ["Ag", "4a", 0, 0.4435, 0.8153], ["Ga", "4a", 0, 0.1144, 0.2876], ["Ga", "4a", 0, 0.2731, 0.6218], ["Ga", "4a", 0, 0.4508, 0.2019]], "relaxed_in": "r²SCAN", "before_relaxation": {"source": "a calculated one from the Alexandria database", "space_group": "Cmc2_1", "cell": {"a": 4.594, "b": 24.848, "c": 7.16}, "sites": [["Ca", "4a", 0, 0.0202, 0], ["Ca", "4a", 0, 0.3239, 0.0665], ["Ag", "4a", 0, 0.1007, 0.6729], ["Ag", "4a", 0, 0.1976, 0.9131], ["Ag", "4a", 0, 0.2233, 0.326], ["Ag", "4a", 0, 0.3784, 0.4852], ["Ag", "4a", 0, 0.4426, 0.82], ["Ga", "4a", 0, 0.1182, 0.2723], ["Ga", "4a", 0, 0.278, 0.6357], ["Ga", "4a", 0, 0.4525, 0.2031]]}}, "notes_on_the_results": {"notes": ["Started from a learned potential's guess instead, DFT relaxes the crystal into another form, which isn't clearly lower.", "No lower state came from starting with parallel spins."]}, "run_times": {"relaxation_and_ground_state": ["The learned potential PET-MAD, first guess at the structure, which DFT may not use (20 atoms): 21 s on 4 vCPUs (AMD EPYC).", "r²SCAN single point, 2 runs (20 atoms, spin-polarised): 72 s (20 k-points) and 89 s (36 k-points) on 4 vCPUs (Intel Xeon).", "r²SCAN single point, 8 runs (20 atoms): from 9 s (135 k-points, light settings) to 45 s (135 k-points, spin-polarised, light settings) on 16 vCPUs, summing to 3.4 min.", "r²SCAN relaxation, 3 runs (20 atoms): from 13 s (40 k-points, 7 steps) to 60 s (120 k-points, 7 steps) on 16 vCPUs, summing to 1.8 min.", "r²SCAN single point with band energies (20 atoms, 120 k-points, bands at 123 k-points): 31 s on 16 vCPUs (AMD EPYC).", "Together these used 1.7 vCPU-hours."]}}